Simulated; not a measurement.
{"formula": "Rh3PtSn2", "space_group": "Pmc2_1", "property": "relaxed structure and formation energy", "method": {"name": "r²SCAN", "program": "our DFT code", "known_error": "On alloys and other crystals with few anions or none in our tests, it missed measured formation enthalpies by 0.05 eV per atom and volumes by 1.5% on average. Its competing phases and elements may have used any of our builds. Put on one zero, their energies agreed within 0.13 meV per atom in nine of ten, but about one magnetic run in fifty ended in another state."}, "notes": ["A learned potential took the relaxation's first steps, and DFT finished it. No distortion of lower symmetry was looked for, except any that an order of spins or orbitals brings, so the crystal may be unstable against one.", "The values with spin–orbit coupling rest on a further run, with no atom moved. All the others leave it out. In our tests on six compounds, our DFT code and VASP differed by 0.01 eV per atom on average in the coupling's effect on the formation energy.", "The hull is built from a list of measured and predicted phases of these elements, in the same method. Most of those were relaxed by a learned potential and then loosely by DFT, which in a few left the potential's cell as it was.", "In our tests the cohesive energies of 22 transition metals missed by 0.4 eV per atom on average, and a compound carries its elements' errors in proportion.", "The states at the Fermi level are averaged over about 0.1 eV.", "A label such as Rh1 counts that element's sites, in the structure's order.", "The formation energy is relative to fcc Rh, fcc Pt and grey Sn.", "Our list of phases has no other structure of this formula, so none was compared.", "r²SCAN puts grey tin, the reference for Sn, about 0.1 eV per atom too far below white tin, the metal (against the real difference in Mehl et al., arXiv:2010.07168). So a metal's formation energy can be about 0.1 eV too high for each Sn atom, as our fit to measured intermetallics also finds, with a wide scatter. That changes its energy above the hull only where elemental Sn is a competing phase."], "structure": {"cell": {"a": 4.282, "b": 8.051, "c": 5.581}, "sites": [["Rh", "2a", 0, 0.0284, 0], ["Rh", "2a", 0, 0.3217, 0.3661], ["Rh", "2b", 0.5, 0.182, 0.7067], ["Pt", "2b", 0.5, 0.4715, 0.0784], ["Sn", "2a", 0, 0.3439, 0.843], ["Sn", "2b", 0.5, 0.1437, 0.2374]], "relaxed_in": "r²SCAN", "before_relaxation": {"source": "a calculated one from the Alexandria database", "space_group": "Pmc2_1", "cell": {"a": 4.338, "b": 8.112, "c": 5.618}, "sites": [["Rh", "2a", 0, 0.0274, 0], ["Rh", "2a", 0, 0.3219, 0.3591], ["Rh", "2b", 0.5, 0.1821, 0.7072], ["Pt", "2b", 0.5, 0.4726, 0.0719], ["Sn", "2a", 0, 0.3437, 0.8386], ["Sn", "2b", 0.5, 0.1443, 0.2354]]}}, "values": {"formation_energy_eV_per_atom": -0.387, "energy_above_hull_meV_per_atom": 15, "cohesive_energy_eV_per_atom": 5.14, "band_gap_eV": 0.0, "states_at_fermi_level_per_eV_per_atom": 0.59, "unenhanced_sommerfeld_coefficient_mJ_per_K2_per_mol_of_atoms": 1.39, "density_g_per_cm3": 12.79, "volume_Å3_per_atom": 16.03, "magnetic_order": "none", "formation_energy_with_spin_orbit_eV_per_atom": -0.373, "band_gap_with_spin_orbit_eV": 0.0, "states_at_fermi_level_with_spin_orbit_per_eV_per_atom": 0.59, "dimensions_of_bonding": 3, "is_polar": true, "nearest_neighbours_Å": {"Rh–Sn": 2.62, "Pt–Sn": 2.71}, "neighbours": {"Rh1": "5 Sn (2 at 2.68, 1 at 2.69 and 2 at 2.94 Å) and 8 Rh at 2.83 to 3.12 Å", "Rh2": "5 Sn (3 at 2.67, 1 at 2.70 and 1 at 2.93 Å), 4 Rh (1 at 2.92, 2 at 3.08 and 1 at 3.12 Å) and 4 Pt (2 at 2.94 and 2 at 2.96 Å)", "Rh3": "5 Sn (4 at 2.62 to 2.64 and 1 at 2.98 Å), 2 Pt at 2.88 and 3.12 Å and 6 Rh (2 at 2.96, 2 at 2.97 and 2 at 3.08 Å)", "Pt": "5 Sn (2 at 2.71, 1 at 2.78 and 2 at 3.00 Å), 2 Pt at 2.83 Å and 6 Rh at 2.88 to 3.12 Å", "Sn1": "6 Rh at 2.62 to 2.93 Å and 4 Pt (2 at 2.71 and 2 at 3.00 Å)", "Sn2": "9 Rh at 2.63 to 2.98 Å and 1 Pt at 2.78 Å"}, "shortest_distances_of_other_pairs_Å": {"Sn–Sn": 3.47}, "lowest_mixture_of_other_formulas": [{"formula": "Rh2Sn", "space_group": "Pnma", "share_of_atoms": 0.6, "formation_energy_eV_per_atom": -0.373, "structure_is_from": "the Materials Project"}, {"formula": "Pt2RhSn", "space_group": "P4/mmm", "share_of_atoms": 0.267, "formation_energy_eV_per_atom": -0.384, "structure_is_from": "OQMD"}, {"formula": "RhPtSn2", "space_group": "P-3m1", "share_of_atoms": 0.133, "formation_energy_eV_per_atom": -0.565, "structure_is_by_analogy": true}], "energy_above_that_mixture_meV_per_atom": 15}, "notes_on_the_results": {"notes": ["The relaxed crystal is itself among the listed phases, one from Alexandria.", "No lower state came from starting with parallel or opposed spins."]}, "run_times": {"relaxation_and_ground_state": ["The learned potential PET-MAD, first guess at the structure, which DFT may not use (12 atoms): 24 s on 4 vCPUs (Intel Xeon).", "Our DFT code, r²SCAN single point, 8 runs (12 atoms): from 18 s (180 k-points, light settings) to 37 s (180 k-points, spin-polarised, light settings) on 4 vCPUs (AMD EPYC), summing to 4.2 min.", "Our DFT code, r²SCAN single point, 4 runs (12 atoms): from 16 s to 17 s (both of those: 180 k-points, spin-polarised, light settings) on 16 vCPUs (AMD EPYC), summing to 66 s.", "Our DFT code, r²SCAN relaxation (12 atoms, 210 k-points, 6 steps): 21 s on 16 vCPUs (AMD EPYC).", "Our DFT code, r²SCAN single point with band energies (12 atoms, 240 k-points, bands at 212 k-points): 25 s on 16 vCPUs (AMD EPYC).", "Our DFT code, r²SCAN single point with density of states (12 atoms, 108 k-points, 864-point k-mesh for the density of states): 20 s on 16 vCPUs (AMD EPYC).", "Our DFT code, r²SCAN+SOC single point with density of states (12 atoms, 108 k-points, 864-point k-mesh for the density of states): 57 s on 16 vCPUs (AMD EPYC).", "Together these used 69 vCPU-minutes."]}}